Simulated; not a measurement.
{"formula": "FeCo6", "space_group": "C2/m", "property": "relaxed structure and formation energy", "method": {"name": "r²SCAN", "program": "dft", "known_error": "On magnetic metals in our tests, it missed measured formation enthalpies by 0.08 eV per atom and volumes by 2% on average. Its competing phases and elements may have used one too. Put on one zero, their energies agreed within 0.13 meV per atom in nine of ten, but about one magnetic run in fifty ended in another state."}, "notes": ["A learned potential took the relaxation's first steps, and DFT finished it. No distortion of lower symmetry was looked for, except any that an order of spins or orbitals brings, so the crystal may be unstable against one.", "The hull is built from a list of measured and predicted phases of these elements, in the same method. Most of those were relaxed by a learned potential and then loosely by DFT, which in a few left the potential's cell as it was.", "In our tests the cohesive energies of 22 transition metals missed by 0.4 eV per atom on average, and a compound carries its elements' errors in proportion.", "The states at the Fermi level are averaged over about 0.1 eV.", "A label such as Co1 counts that element's sites, in the structure's order.", "The formation energy is relative to ferromagnetic bcc Fe and ferromagnetic fcc Co (lower in r²SCAN than its usual form).", "Our list of phases has no other structure of this formula, so none was compared.", "r²SCAN puts the magnetic metals Cr, Fe and Co too low in energy beside many of their compounds, so one that has been made can seem unstable, most of all where that element is among its competing phases. In our tests, the formation energies of CoSb, Co₂P, Zr₂Co, HfCo₂, FeGe, FeSi and Cr₃Si lay about 0.1 to 0.2 eV per atom above measured ones, but those of Pt's alloys with Cr or Fe (CrPt₃, FePt, FePt₃ and Fe₃Pt) lay about as far below.", "r²SCAN can give a metal moments that are too large, or that the real one lacks, and can choose the wrong order."], "structure": {"cell": {"a": 8.429, "b": 3.969, "c": 4.662, "beta": 95.77}, "sites": [["Fe", "2a", 0, 0, 0], ["Co", "4i", 0.1432, 0, 0.5753], ["Co", "4i", 0.2847, 0, 0.1434], ["Co", "4i", 0.4278, 0, 0.7135]], "relaxed_in": "r²SCAN", "before_relaxation": {"source": "a calculated one from the Alexandria database", "space_group": "C2/m", "cell": {"a": 8.481, "b": 3.998, "c": 4.648, "beta": 96.15}, "sites": [["Fe", "2a", 0, 0, 0], ["Co", "4i", 0.142, 0, 0.581], ["Co", "4i", 0.2806, 0, 0.1484], ["Co", "4i", 0.4289, 0, 0.7175]]}}, "values": {"formation_energy_eV_per_atom": -0.057, "energy_above_hull_meV_per_atom": 6, "cohesive_energy_eV_per_atom": 4.77, "band_gap_eV": 0.0, "states_at_fermi_level_per_eV_per_atom": 0.86, "unenhanced_sommerfeld_coefficient_mJ_per_K2_per_mol_of_atoms": 2.02, "density_g_per_cm3": 8.76, "volume_Å3_per_atom": 11.08, "magnetic_order": "ferromagnetic", "kind_of_order_is_decided_in_this_method": true, "net_moment_μB_per_formula_unit": 14.32, "dimensions_of_bonding": 3, "is_polar": false, "nearest_neighbours_Å": {"Co–Co": 2.42, "Fe–Co": 2.42}, "neighbours": {"Fe": "14 Co (8 at 2.42 to 2.44 and 6 at 2.81 to 2.83 Å)", "Co1": "12 Co (7 at 2.42 to 2.45 and 5 at 2.79 to 2.81 Å) and 2 Fe at 2.42 and 2.83 Å", "Co2": "11 Co (7 at 2.42 to 2.45 and 4 at 2.79 to 2.81 Å) and 3 Fe (1 at 2.43 and 2 at 2.81 Å)", "Co3": "12 Co (6 at 2.42 to 2.45 and 6 at 2.80 to 2.82 Å) and 2 Fe at 2.44 Å"}, "shortest_distances_of_other_pairs_Å": {"Fe–Fe": 3.97}, "lowest_mixture_of_other_formulas": [{"formula": "Co", "share_of_atoms": 0.667}, {"formula": "Fe3Co4", "space_group": "I4/mmm", "share_of_atoms": 0.333, "formation_energy_eV_per_atom": -0.189, "structure_is_from": "Alexandria"}], "energy_above_that_mixture_meV_per_atom": 6}, "run_times": {"relaxation_and_ground_state": ["The learned potential PET-OMat, first guess at the structure, which DFT may not use (7 atoms): 13 s on 4 vCPUs (AMD EPYC).", "r²SCAN single point, 25 runs: from 7 s (7 atoms, 120 k-points, spin-polarised) to 89 s (7 atoms, 560 k-points, spin-polarised, light settings) on 4 vCPUs, summing to 15 min.", "r²SCAN single point, 10 runs (spin-polarised): from 6 s (14 atoms, 280 k-points, light settings) to 43 s (28 atoms, 405 k-points) on 16 vCPUs, summing to 2.6 min.", "r²SCAN single point, 6 runs (spin-polarised): from 3 s to 4 s (both of those: 14 atoms, 350 k-points, light settings) on one H100 GPU, summing to 21 s.", "r²SCAN relaxation, 2 runs (spin-polarised): 63 s (7 atoms, 480 k-points, 6 steps) and 2.8 min (14 atoms, 288 k-points, 8 steps) on 4 vCPUs (Intel Xeon).", "r²SCAN relaxation, 2 runs (spin-polarised): 41 s (7 atoms, 1,200 k-points, 5 steps) and 2.7 min (28 atoms, 150 k-points, 9 steps) on 16 vCPUs.", "r²SCAN relaxation (14 atoms, 288 k-points, spin-polarised, 7 steps): 5 s on one H100 GPU.", "r²SCAN single point, with its SCF unconverged (7 atoms, 560 k-points, spin-polarised, light settings): 4.7 min on 4 vCPUs (Intel Xeon 6975P-C).", "r²SCAN single point, 2 runs (spin-polarised, light settings): 42 s (14 atoms, 280 k-points) and 1.7 min (7 atoms, 560 k-points) on 16 vCPUs (AMD EPYC).", "r²SCAN single point with band energies (7 atoms, 1,200 k-points, bands at 360 k-points, spin-polarised): 4 s on one H100 GPU.", "r²SCAN single point with band energies (7 atoms, 1,200 k-points, bands at 359 k-points, spin-polarised): 19 s on 16 vCPUs (AMD EPYC).", "Together these used 3.9 vCPU-hours and 29 s of an H100."]}}